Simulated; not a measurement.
{"formula": "C10H20Br2GeS4", "space_group": "P2/c", "property": "spin–orbit splittings at the band edges", "method": {"name": "r²SCAN with spin–orbit coupling", "program": "dft", "known_error": "In our tests on 11 semiconductors with no atom heavier than tellurium, r²SCAN's split-off energies were typically 5% under the measured ones (in Carrier and Wei, arXiv:cond-mat/0403409), while its gaps are usually too narrow, and its spin splittings have had only one test against measurement (Sakano et al., arXiv:1205.3005)."}, "notes": ["The bands, and so the gap, were made self-consistent with spin–orbit coupling, with no atom moved.", "The crystal has an inversion, which with time reversal keeps every level twofold, so no band's spins are split.", "Coordinates of k are in the reciprocal axes of the conventional cell.", "The remaining notes are on the crystal's structure and ground state.", "The gap in r²SCAN+rVV10 is typically 20 to 30% too narrow, by our tests."], "values": {"r²SCAN_gap_without_the_coupling_eV": 3.0, "r²SCAN_gap_with_the_coupling_eV": 2.99, "valence_top_at": "zone-boundary point k = (0.5, 0.5, 0)", "conduction_bottom_at": "Γ", "valence_spin_splitting_meV": 0, "valence_spin_splitting_coefficient_α_eV_Å": 0, "conduction_spin_splitting_meV": 0, "conduction_spin_splitting_coefficient_α_eV_Å": 0}, "structure": {"cell": {"a": 10.155, "b": 4.882, "c": 18.082, "beta": 112.23}, "sites": [["Ge", "2e", 0, 0.2215, 0.25], ["C", "4g", 0.21, 0.1214, 0.4898], ["C", "4g", 0.2109, 0.0887, 0.0525], ["C", "4g", 0.2642, 0.0019, 0.4291], ["C", "4g", 0.3561, 0.0622, 0.3036], ["C", "4g", 0.5057, 0.0339, 0.8537], ["H", "4g", 0.1008, 0.1951, 0.4599], ["H", "4g", 0.1381, 0.2574, 0.0247], ["H", "4g", 0.1957, 0.1644, 0.8952], ["H", "4g", 0.1754, 0.0056, 0.5966], ["H", "4g", 0.2879, 0.1142, 0.7774], ["H", "4g", 0.2744, 0.2993, 0.5187], ["H", "4g", 0.3712, 0.0803, 0.9597], ["H", "4g", 0.355, 0.197, 0.255], ["H", "4g", 0.4516, 0.1505, 0.6839], ["H", "4g", 0.505, 0.1724, 0.901], ["S", "4g", 0.2733, 0.2615, 0.3594], ["S", "4g", 0.3803, 0.2577, 0.104], ["Br", "4g", 0.0745, 0.4487, 0.6686]], "relaxed_in": "r²SCAN+rVV10", "starting_structure": "a measured one from the Crystallography Open Database"}, "ground_state": {"method": "r²SCAN+rVV10", "program": "dft", "energy_above_hull_meV_per_atom": 71, "magnetic_order": "none"}, "notes_on_the_results": {"notes": ["Without the coupling, neither edge is a threefold level that lies clear of the other bands, so no split-off energy is given."]}, "run_times": {"this_property": ["r²SCAN single point, 2 runs (74 atoms): 10 s (12 k-points) and 22 s (48 k-points) on 16 vCPUs (AMD EPYC).", "r²SCAN single point with band energies, 3 runs (74 atoms, 12 k-points): from 16 s (bands at 17 k-points) to 27 s (bands at 61 k-points) on 16 vCPUs (AMD EPYC), summing to 61 s.", "r²SCAN+SOC single point with band energies (74 atoms, 12 k-points, with a search for the band edges over many further k-points): 35 s on 16 vCPUs (AMD EPYC).", "Together these used 34 vCPU-minutes."]}}